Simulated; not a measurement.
{"material": "amorphous LaAlO₃", "defect": "C in place of Al", "method": "These results are calculated by density functional theory, in the hybrid HSE06 unless a key names another functional. The film is modelled by 6 periodic cells, with no surface, which were chosen from 8 for a low energy and a wide gap. First the learned potential PET-MAD-S 1.6 quenched them from the melt at about 60 K/ps, with springs to keep hot anions from pairing. r²SCAN then aged each by keeping whichever of over 100 local disturbances lowered it, and r²SCAN+rVV10 relaxed it to zero stress. Plain r²SCAN then relaxed its atoms once more. Each site is a random Al atom of a cell. The film only relaxes about the defect, and isn't melted or annealed with it, so an impurity that was there during growth may be bonded otherwise. Our plane-wave PAW DFT code relaxed each charge at fixed volume and spin, first in r²SCAN (500 eV) from distorted starts and from the neighbouring charges' structures, and then in HSE06 (450 eV) from the best of those, at the k-point (¼, ¼, ¼), with Γ too for the band edges. Spin–orbit coupling and zero-point motion are left out. Charged cells have Kumagai and Oba's correction, and vertical levels that of Gake et al., both in our own code, with the film's dielectric constants from perturbation theory in r²SCAN, at Γ in one to three of its cells.", "known_error": "In our tests, mostly on vacancies, H and main-group guests in oxides and nitrides, a site's thermodynamic level in HSE06 moved by 0.05 eV in VASP at the same structures (root mean square), by 0.2 in a cell four times as large, and by 0.2 with 60% more starts, which moved a mean of six sites by 0.1. Most hardly moved, and a few by 1 eV or more. Those starts moved HSE06's vertical levels by 0.4 eV, and formation energies in both HSE06 and r²SCAN by 0.2, apart from two sites in Si₃N₄. Where we compared them, HSE06's gaps of such cells lay from about 1.5 eV under measured ones (SiO₂ and AlN) to about 1 over (Nb₂O₅), so whether a level near an edge is in a real film's gap isn't settled.", "check_against_measurements": "In HSE06, eleven vertical levels in amorphous oxides were 0.9 eV from measured absorption, photoemission and detrapping energies (root mean square), which misses our bar of 0.6, though an absorption also has the attraction that these leave out. The error in a change was 1.2 eV, against 2.1 for predicting none. HSE06's thermodynamic levels in two silicate glasses failed against redox potentials in melts: under 80% of pairs were in order, and changes were worse than predicting none. A melt compensates each charge and these cells don't, and the errors follow the defect's charge, by about 1 eV for each unit.", "definitions": "A level is the Fermi level at which two relaxed charges are equal in energy, whatever barrier lies between them. A vertical level keeps the atoms of its first charge, and has no attraction between electron and hole. Each method's edges are its own highest filled and lowest empty levels of the same cell with nothing added. They can be tail states, and they and the film's own traps can lie on the miscoordinated atoms that a fast quench leaves. U is the level at which a charge gains an electron less that at which it loses one. It is given only at sites where every carrier is on or beside the defect, and the spin on the C changes in both steps with no bond between anions made or broken, so its mean needn't be the difference of the mean levels. A carrier counts as spread if under about half of it lies in a sphere of 15 atoms' volume. So small a cell can't hold a shallow, hydrogen-like state. A state with no unpaired electron is spin-restricted. Each method has its own state of each charge, which is the lowest that it found, except that one with a spread carrier has to be 0.7 eV lower to count, and one with a carrier trapped elsewhere 0.5 eV. Charges that weren't tried can be lower, as the film itself can trap further carriers. A bond is any contact within 0.45 Å of the covalent radii's sum that no third atom bridges at over 80°. Formation energies have the Fermi level at the method's own valence edge, and exchange atoms with graphite and fcc Al. They leave out what the glass itself gained, where undoing the defect shows a gain. If the C held all the change, its formal valence would be the charge plus 3. An atom's spin or share is that in its Voronoi cell.", "charges_tried": ["+1", "0", "−1"], "site": "2 of 6", "place_angstrom": [1.24, 0.4, 2.74], "bonds_of_the_Al_that_was_there_in_r2scan": "O at 1.74, O at 1.75, O at 1.75, O at 1.88 Å", "the_host_cells_atoms_by_number_of_bonds_in_r2scan": {"Al": {"4": 21}, "La": {"6": 4, "7": 9, "8": 5, "9": 3}, "O": {"3": 17, "4": 43, "5": 3}}, "structure_before_relaxing_made_from_the_r2scan_host": {"lattice_angstrom": [[11.411, -0.065, 0.473], [-0.072, 11.292, -0.058], [0.481, -0.054, 11.593]], "positions_angstrom": {"Al1": [11.92, 5.52, 1.99], "Al2": [7.65, 8.76, 8.84], "Al3": [3.62, 9.73, 10.02], "Al4": [2.26, 4.85, 5.57], "Al5": [9.8, 1.09, 1.59], "Al6": [4.79, 3.87, 7.69], "Al7": [2.15, 7.43, 3.64], "Al8": [10.94, 6.61, 10.83], "Al9": [7.54, 11.59, 9.66], "Al10": [1.24, 2.41, 1.08], "Al11": [5.51, 10.56, 7.52], "Al12": [8.91, 5.59, 6.35], "Al13": [5.72, 2.47, 2.83], "Al14": [5.04, 7.95, 3.65], "Al15": [11.21, 4.38, 7.81], "Al16": [11.03, 9.11, 3.89], "Al17": [5.98, 10.92, 4.45], "Al18": [9.51, 6.64, 3.52], "Al19": [9.07, 0.08, 4.43], "Al20": [2.03, 7.95, 8.75], "La21": [8.03, 2.12, 7.08], "La22": [11.22, 7.58, 7.05], "La23": [10.89, 3.4, 4.6], "La24": [10.33, 2.48, 10.2], "La25": [11.61, 0.79, 6.89], "La26": [2.59, 9.81, 5.88], "La27": [4.68, 11.22, 0.88], "La28": [6.4, 4.93, 4.74], "La29": [2.49, 4.85, 9.91], "La30": [4.94, 7.1, 7.62], "La31": [2.52, 1.21, 9.29], "La32": [8.25, 9.52, 1.08], "La33": [7.91, 5.55, 9.33], "La34": [8.18, 4.66, 1.39], "La35": [7.71, 8.44, 5.52], "La36": [4.89, 7.22, 0.02], "La37": [5.85, 3.12, 10.69], "La38": [0.9, 8.65, 0.45], "La39": [3.65, 1.87, 5.25], "La40": [10.57, 10.08, 9.61], "La41": [3.56, 4.71, 2.23], "O42": [9.11, 0.75, 8.87], "O43": [8.82, 0.12, 2.7], "O44": [9.65, 6.81, 5.29], "O45": [10.56, 2.89, 7.22], "O46": [4.68, 3.48, 3.88], "O47": [9.83, 9.89, 4.88], "O48": [9.22, 5.48, -0.69], "O49": [0.68, 5.33, 6.11], "O50": [7.92, 3.22, 9.22], "O51": [4.08, 0.08, 10.56], "O52": [10.43, 5.29, 2.9], "O53": [11.34, 1.49, 2.53], "O54": [7.36, 6.26, 6.75], "O55": [5.52, 7.23, 5.2], "O56": [8.68, 4.12, 5.49], "O57": [3.75, 9.01, 11.64], "O58": [9.81, 11.26, 0.18], "O59": [1.78, 3.25, 4.93], "O60": [10.53, 8.25, 11.41], "O61": [6.6, 7.56, 9.55], "O62": [9.93, 1.41, 5.13], "O63": [9.84, 5.5, 7.81], "O64": [6.07, 9.25, 0.84], "O65": [1.69, 0.32, 4.42], "O66": [11.75, 6.11, 0.35], "O67": [5.41, 0.83, 3.42], "O68": [0.8, 8.3, 4.4], "O69": [10.1, 8.11, 2.78], "O70": [1.58, 6.9, 2.04], "O71": [3.97, 3.02, 9.0], "O72": [4.21, 9.69, 8.34], "O73": [3.37, 7.13, 9.54], "O74": [4.88, 10.88, 5.86], "O75": [2.4, 1.2, 1.7], "O76": [0.5, 7.11, 8.93], "O77": [2.4, 7.83, 7.04], "O78": [4.92, 2.62, 1.3], "O79": [9.18, 8.35, 8.1], "O80": [8.06, 9.93, 10.06], "O81": [2.54, 0.83, 6.97], "O82": [7.84, 6.34, 3.25], "O83": [6.92, 0.94, 11.19], "O84": [3.41, 8.65, 3.8], "O85": [6.45, 0.52, 8.38], "O86": [5.79, 3.03, 6.52], "O87": [11.96, 4.01, 9.31], "O88": [1.6, 2.62, 10.98], "O89": [6.64, 9.19, 7.42], "O90": [9.86, 2.6, 12.53], "O91": [7.56, -0.02, 5.32], "O92": [5.54, 5.1, 8.67], "O93": [6.94, 5.09, 11.51], "O94": [2.67, 5.9, 4.26], "O95": [6.22, 9.33, 3.75], "O96": [4.9, 6.7, 2.41], "O97": [0.39, 9.89, 7.0], "O98": [1.85, 9.47, 9.71], "O99": [3.58, 5.05, -0.03], "O100": [11.72, 0.84, 9.28], "O101": [1.25, 4.02, 1.84], "O102": [11.96, 10.05, 2.72], "O103": [3.56, 4.73, 6.75], "O104": [7.18, 3.36, 3.02], "C105": [1.24, 0.4, 2.74]}}, "gap_in_hse06_ev": 5.29, "gap_in_r2scan_ev": 4.23, "levels": [{"charges": "+1/0", "above_valence_edge_in_hse06_ev": 4.34, "below_conduction_edge_in_hse06_ev": 0.95, "above_valence_edge_in_r2scan_ev": 3.44}, {"charges": "0/−1", "above_valence_edge_in_hse06_ev": 2.98, "below_conduction_edge_in_hse06_ev": 2.31, "above_valence_edge_in_r2scan_ev": 2.19}, {"charges": "+1/−1", "above_valence_edge_in_hse06_ev": 3.66, "below_conduction_edge_in_hse06_ev": 1.63, "above_valence_edge_in_r2scan_ev": 2.81}], "vertical_levels": [{"from_charge": "0", "to_charge": "+1", "above_valence_edge_in_hse06_ev": 1.87, "below_conduction_edge_in_hse06_ev": 3.42}, {"from_charge": "0", "to_charge": "−1", "above_valence_edge_in_hse06_ev": 5.73, "below_conduction_edge_in_hse06_ev": -0.43, "notes_on_hse06": ["Here it lies within the conduction band."]}, {"from_charge": "−1", "to_charge": "0", "above_valence_edge_in_hse06_ev": 0.14, "below_conduction_edge_in_hse06_ev": 5.16}], "u_by_charge_in_hse06_ev": {"0": -1.36}, "states_in_hse06": [{"charge": "+1", "unpaired_electrons": 0, "lowest_of_the_charges_tried_at_fermi_levels": "below 3.66 eV", "formation_energy_in_r2scan_ev": 3.25, "correction_included_in_hse06_ev": 0.06, "bonds_of_the_added_C": "O at 1.26, O at 1.28, O at 1.32 Å", "unpaired_electrons_tried_in_either_method": [0], "starts": {"HSE06": 1, "r²SCAN": 8}, "largest_force_ev_per_angstrom": 0.015, "relaxed_positions_of_atoms_that_moved_over_0.15_angstrom": {"Al4": [2.17, 4.71, 5.55], "Al5": [9.49, 1.28, 1.51], "Al10": [0.95, 2.39, 1.16], "La23": [10.82, 3.35, 4.45], "La34": [8.13, 4.8, 1.35], "La39": [3.77, 1.98, 5.38], "O43": [8.67, 0.2, 2.67], "O45": [10.47, 2.85, 7.41], "O48": [9.11, 5.77, -0.65], "O53": [10.87, 1.93, 2.42], "O58": [9.63, 11.41, 0.12], "O59": [1.66, 3.1, 4.93], "O60": [10.67, 8.39, 11.45], "O65": [1.78, 0.21, 4.08], "O69": [10.35, 8.18, 2.75], "O75": [1.91, 0.95, 1.98], "O78": [4.79, 2.52, 1.31], "O82": [7.91, 6.53, 3.29], "O88": [1.69, 2.5, 11.08], "O90": [9.42, 2.69, 12.3], "O102": [12.06, 10.35, 2.88], "O103": [3.49, 4.41, 6.66], "C105": [1.48, 0.13, 2.86]}}, {"charge": "0", "unpaired_electrons": 1, "carriers": "on or beside the defect", "formation_energy_in_r2scan_ev": 6.68, "bonds_of_the_added_C": "O at 1.34, O at 1.35, O at 1.41 Å", "atoms_with_most_spin": [{"atom": "C105", "spin": 0.58}, {"atom": "O65", "spin": 0.11, "from_the_added_atom_angstrom": 1.3, "bonds": "C at 1.34, La at 2.57, La at 2.75, La at 2.96 Å"}, {"atom": "O75", "spin": 0.1, "from_the_added_atom_angstrom": 1.4, "bonds": "C at 1.35, Al at 1.83, La at 3.13 Å"}], "unpaired_electrons_tried_in_either_method": [1], "starts": {"HSE06": 1, "r²SCAN": 15}, "largest_force_ev_per_angstrom": 0.009, "relaxed_positions_of_atoms_that_moved_over_0.15_angstrom": {"Al4": [2.16, 4.7, 5.55], "Al5": [9.48, 1.32, 1.5], "Al8": [10.94, 6.78, 10.87], "Al10": [1.01, 2.35, 1.2], "Al16": [11.14, 9.27, 3.94], "Al18": [9.64, 6.77, 3.5], "La23": [10.82, 3.34, 4.4], "La24": [10.21, 2.4, 10.11], "La32": [8.23, 9.66, 0.98], "La34": [8.12, 4.84, 1.36], "O43": [8.67, 0.22, 2.66], "O45": [10.47, 2.83, 7.43], "O48": [9.08, 5.84, -0.63], "O53": [10.85, 1.97, 2.4], "O58": [9.59, 11.47, 0.08], "O59": [1.62, 3.11, 4.93], "O60": [10.66, 8.45, 11.46], "O65": [1.94, 0.17, 4.12], "O69": [10.4, 8.19, 2.76], "O75": [2.01, 1.04, 1.98], "O82": [7.94, 6.58, 3.29], "O88": [1.7, 2.5, 11.09], "O90": [9.39, 2.72, 12.29], "O92": [5.53, 5.12, 8.51], "O94": [2.55, 5.8, 4.27], "O102": [12.13, 10.34, 2.86], "O103": [3.49, 4.39, 6.63], "C105": [1.84, -0.02, 2.8]}}, {"charge": "−1", "unpaired_electrons": 0, "carriers": "on or beside the defect", "lowest_of_the_charges_tried_at_fermi_levels": "above 3.66 eV", "formation_energy_in_r2scan_ev": 8.87, "correction_included_in_hse06_ev": 0.12, "bonds_of_the_added_C": "O at 1.27, O at 1.32 Å", "other_minima": [{"uncorrected_energy_over_this_in_hse06_ev": 0.07, "unpaired_electrons": 0}], "unpaired_electrons_tried_in_either_method": [0, 2], "starts": {"HSE06": 2, "r²SCAN": 25}, "largest_force_ev_per_angstrom": 0.021, "relaxed_positions_of_atoms_that_moved_over_0.15_angstrom": {"Al1": [12.04, 5.72, 2.07], "Al3": [3.66, 9.88, 9.96], "Al4": [2.33, 4.7, 5.56], "Al5": [9.44, 1.35, 1.56], "Al7": [2.19, 7.38, 3.79], "Al8": [11.0, 6.87, 11.05], "Al10": [0.87, 2.57, 1.12], "Al16": [11.39, 9.54, 4.46], "Al18": [9.94, 7.2, 3.5], "Al20": [2.06, 7.89, 8.92], "La22": [11.23, 7.47, 7.23], "La24": [10.2, 2.4, 10.24], "La25": [11.37, 0.62, 6.95], "La26": [2.56, 9.73, 6.08], "La27": [4.9, 11.1, 0.74], "La28": [6.11, 4.74, 5.0], "La29": [2.36, 4.81, 10.1], "La31": [2.46, 1.28, 9.17], "La32": [8.31, 9.39, 1.39], "La34": [8.12, 4.97, 1.46], "La38": [1.16, 8.98, 0.68], "La39": [3.01, 1.4, 4.53], "La40": [10.5, 10.09, 9.78], "O46": [4.44, 3.21, 3.96], "O48": [9.13, 5.92, -0.49], "O49": [0.87, 5.28, 6.32], "O50": [8.06, 3.3, 9.22], "O51": [3.96, 0.22, 10.56], "O52": [10.55, 5.64, 2.97], "O53": [10.8, 2.1, 2.44], "O55": [5.61, 7.11, 5.13], "O56": [8.61, 4.2, 5.33], "O57": [4.02, 9.05, 11.46], "O58": [9.59, 11.58, 0.11], "O59": [1.67, 3.19, 4.82], "O60": [10.73, 8.51, 11.66], "O62": [9.75, 1.44, 5.18], "O63": [9.85, 5.42, 7.67], "O64": [6.21, 9.2, 0.81], "O65": [1.09, -0.35, 4.5], "O66": [11.84, 6.27, 0.44], "O67": [5.45, 0.76, 3.25], "O68": [0.89, 8.22, 4.68], "O69": [10.92, 8.64, 2.98], "O70": [1.77, 7.03, 2.11], "O72": [4.2, 9.83, 8.28], "O73": [3.39, 6.97, 9.58], "O75": [2.02, 1.42, 1.95], "O76": [0.48, 7.16, 9.07], "O77": [2.43, 7.8, 7.22], "O79": [9.18, 8.18, 8.31], "O81": [2.34, 0.84, 6.71], "O82": [8.37, 7.44, 2.81], "O83": [6.87, 1.01, 11.01], "O84": [3.45, 8.55, 4.03], "O86": [5.98, 3.14, 6.67], "O87": [11.82, 3.97, 9.4], "O90": [9.3, 2.8, 12.43], "O97": [0.29, 9.78, 7.17], "O101": [1.29, 4.18, 1.76], "O102": [14.02, 10.59, 2.51], "O103": [3.77, 4.76, 6.61], "O104": [6.85, 3.68, 3.02], "C105": [1.8, 0.15, 1.65]}}]}